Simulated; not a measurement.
{"formula": "Rh3In4", "space_group": "R-3m", "property": "Bader charges", "method": {"name": "r²SCAN, with Bader's analysis of the density", "program": "our DFT code", "known_error": "In our tests on over 100 crystals, our DFT code's and VASP's mean charges of an element differed by 0.01 e in the median, and by about 0.3 e at most, in perchlorates, where our DFT code's match a calculation with all the electrons."}, "notes": ["Sites are numbered by element in the order of the structure's list, and are given only where an element's atoms differ by 0.05 e or more.", "A Bader charge is not an oxidation state: in a salt it's usually smaller, and in an alloy it also counts how the atoms share the space.", "Our own script averages the atoms' charges, and gives any maximum of the density on a bond between two like atoms of a non-metal or metalloid to those atoms.", "Electrons between the atoms, as in an electride, count as an atom's unless the density has a maximum there."], "values": {"mean_charges_e": {"Rh": -0.78, "In": 0.58}, "charges_of_unlike_sites_e": {"Rh1": -0.6, "Rh2": -0.87, "In1": 0.54, "In2": 0.63}, "mean_basin_volumes_Å3": {"Rh": 19.1, "In": 17.7}}, "structure": {"cell": {"a": 4.508, "c": 21.846}, "sites": [["Rh", "3a", 0, 0, 0], ["Rh", "6c", 0, 0, 0.2533], ["In", "6c", 0, 0, 0.1285], ["In", "6c", 0, 0, 0.3795]], "relaxed_in": "r²SCAN", "starting_structure": "a calculated one from the Alexandria database"}, "ground_state": {"method": "r²SCAN", "program": "our DFT code", "energy_above_hull_meV_per_atom": 5, "magnetic_order": "none"}, "run_times": {"this_property": ["Our DFT code, r²SCAN single point with Bader charges (7 atoms, 864 k-points): 24 s on 4 vCPUs (AMD EPYC)."]}}